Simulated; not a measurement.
{"title": "A matched pair for the selective deposition of HfO₂: Hf(NMe₂)₄, with no inhibitor, on TiN(100) and on HfO₂", "precursor": "Hf(NMe₂)₄ [tetrakis(dimethylamido)hafnium]", "series": ["Selective deposition: Hf(NMe₂)₄ [tetrakis(dimethylamido)hafnium], with no inhibitor, on two surfaces. The first is each member in turn, and the second is amorphous HfO₂ with 6.7 OH per nm²", "Selective deposition: each precursor, with no inhibitor, on two surfaces. The first is bare TiN(100), and the second is amorphous HfO₂ with 6.7 OH per nm²"], "method": "Plane-wave PAW DFT, on periodic slabs. Learned potentials quenched any glass and proposed the poses and paths, and r²SCAN+rVV10 refined the lowest, so it gives the structures, bond lengths and charges. The other functionals' energies are single points on those structures, with hybrids only where the slab has a gap. A lower pose or path may exist, and only a few sorts of first reaction were searched.", "known_errors": "Such calculations failed our test of whether they predict a measured selectivity. A kinetic rule, which we fixed beforehand, turned their energies into a call of growth on one surface, on the other, or with no selectivity. It was right for 22 of 50 published cases (44%), where always saying “no selectivity” is right for 25. Of the 25 selective cases it got 6 and had 3 backwards, and it called 9 of the other 25 selective. Where all the functionals agreed it was right for 19 of 38. On 24 further cases it got 11, as does that same guess. This tests the slabs, the energies and that rule together, and says nothing of any one energy's accuracy. The simpler comparisons of rates that are given here weren't tested themselves, and neither they nor the methods' agreement should be read as a forecast of whether or where a film grows. Each surface is one small, ideal patch, which is taken to stay as it is. A rate is that of the most reactive site that was found, however scarce, so a face with few such sites can seem as reactive as one with many. Steps, grain boundaries, dirt, later reactions, the precursor's decomposition in the gas and the growth of nuclei are left out, so a ratio of first steps' rates isn't a film's selectivity. This method's transition states missed our check against measurements: r²SCAN+rVV10 put 18 of 19, mostly of small molecules on silicon and metals, lower against the gas than experiments do, and was off by 0.38 eV on average (76% of their mean size, or 3.7 decades in a rate at 250 °C), and rev-vdW-DF2 by 0.30 eV (59%). A second check judged r²SCAN+rVV10's mean errors by pass marks that we fixed beforehand. Its measurements are mostly of small molecules, and its desorptions mostly of weakly bound ones, near 200 K. The 55 free-energy barriers to desorption from metals were 22% off, mostly too high, which passes, but is no better than guessing one value for all (rev-vdW-DF2 was 30% off, mostly too low, and misses). Without Au and Ag r²SCAN+rVV10's error is 32%, which would miss. The 31 on bare oxides and graphite were 18% off, which passes (rev-vdW-DF2 was 29% off, and misses). The 20 prefactors of desorption were 1.5 decades off, mostly too high, which only just passes, but is no better than guessing one value for all. The 16 free-energy barriers to a first reaction on metals were 26% off, mostly too low, which misses (rev-vdW-DF2 was 26% off, mostly too low, and misses). The 14 free-energy barriers to a layer's decomposition on metals were 51% off, mostly too high, which misses, and is no better than guessing one value for all (rev-vdW-DF2 was 50% off, and misses). The worst was four times too high, in a perfect layer that left its fragments no free site, and 3 more layers gave no value. The 10 chances that a precursor reacts at a collision were 4.2 decades off, too high in 8, which misses, and is no better than guessing one value for all (rev-vdW-DF2 was 4.0 decades off, too high in 8, and misses). About half of those references are our estimates from the dose that saturates a face, whereas the calculation is for its best site. The 12 chances that H₂ or CH₄ reacts at a collision with a metal were 1.6 decades off, too high in 12, which passes (rev-vdW-DF2 was 1.0 decades off, too high in 10, and passes). The 43 full layers' densities were 27% off, which misses. On metals the outcome was right for 42 of 43 molecules that react on heating, and 18 of 27 that leave whole, which misses. Another 5 of its slowest cases hadn't ended. No rate was checked for a precursor of Mo, Ru or Hf, on a native oxide, or for any precursor on a layer. ", "definitions": "Energies are electronic ones, in eV, with no zero-point term. A binding energy, a top and a reaction energy count from the surface and the molecule apart, and are negative where they lie lower. A reaction's top is its highest saddle, or what stands in for one, and its products may lie higher still. Its barrier is that top above the whole molecule's bound state, as it's given. No barrier was searched between that state and the gas or a path's start, so the desorption barrier is taken as the binding's size. A reaction's values are those of the site where its path was followed, and its product may lie lower at another. A table of the fastest reaction's rates takes each method's own fastest at each temperature. A star marks what is bound to the surface, and ·H a molecule or ligand that has taken up a hydrogen.", "rates": {"about": "Rates are by transition-state theory, from each named method's energies on r²SCAN+rVV10's structures, with a value for each temperature. The spread is the range of the methods' logarithms. rev-vdW-DF2 and optB88-vdW are close kin, so their agreement shows little. Gases are ideal, with their translation, rigid rotation, symmetry number and spin. Calculated vibrations are r²SCAN+rVV10's harmonic ones, of the whole molecule and of the surface's light atoms that it engages. A small imaginary one counts as real, and any under 50 cm⁻¹ is raised to that. Estimated vibrations come from a rule of ours, which turns a gas's rigid motions into soft vibrations and is fitted to calculated ones, so their prefactors are only typical ones. On 919 calculated states, most of them outside that fit, it misses the free energy's thermal part by 12% on average (about 13-fold in a rate at 280 °C), and by far more with bulky ligands, so it's shifted to match a like calculated state where there is one. Every site is taken to cover 0.2 nm², to match the calculated one, to ignore its neighbours and to trap each molecule that strikes it while it's empty. Desorption follows from that by detailed balance. “At once” marks a constant over kT/h, about 10¹³ s⁻¹, where this theory fails and no spread is given. A reaction's rate is how fast an unreacted site is converted for good, if that were its only reaction. A product can fall back until its by-product leaves, or until a further step uses it up, which is assumed to take a second. Only the time that a site spends unreacted is counted, so a rate can exceed that step's. An H atom that splits off an arriving molecule on a metal is assumed not to return. The rate includes the wait for a molecule, so it can't exceed the collisions, and methods that all reach that limit may still differ on the barrier. Tunnelling, other conformers and a weakly bound molecule's free gliding are left out, so the spread isn't the whole error. These are single steps on an ideal face, and not rates of growth.", "celsius": [150, 250, 350], "pressures_Pa": {"precursor": 10}}, "surfaces": {"TiN(100)": {"is": "bare TiN(100)", "work_function_eV": {"r²SCAN+rVV10": 2.79}}, "HfO₂": {"is": "amorphous HfO₂ with 6.7 OH per nm²", "note": "This is one patch of 1.2 nm² of one glass, whose sites differ from each other and from other patches'.", "slab's_band_edges_from_the_vacuum_eV": {"r²SCAN+rVV10": {"highest_filled": -5.69, "lowest_empty": -1.4}, "HSE06-D3(BJ)": {"highest_filled": -6.39, "lowest_empty": -1.07}}}}, "precursor_on_the_clean_surfaces": {"TiN(100)": {"cell": "1.16 nm², 104 atoms before the gas, 3×3 k-points and 510 eV", "whole_molecule": {"held_by": "1 bond between its Hf and the face's N and 3 bonds between its N and the face's Ti", "shortest_distances_Å": {"its Hf to the face's N": 2.29, "its N to the face's Ti": 2.28}, "its_most_stretched_bond": "Hf–N, by 8%", "bader_charge_of_the_bound_molecule_e": -0.21, "binding_energy_eV": {"r²SCAN+rVV10": -3.03, "rev-vdW-DF2": -2.52, "optB88-vdW": -2.81, "spread": "0.51 eV (17%)"}, "vibrations": "calculated", "desorption": {"log10_rate_constant_per_second": {"r²SCAN+rVV10": [-11.3, -4.6, -0.1], "rev-vdW-DF2": [-5.1, 0.4, 4.1], "optB88-vdW": [-8.6, -2.5, 1.7], "spread": [6.2, 5.0, 4.2]}}}, "fastest_reaction_by_r²SCAN+rVV10_at_250_C": {"equation": "Hf(NMe₂)₄ → C₈H₂₃HfN₄* + H*, by C–H scission, on the face's metal atoms", "doubts": ["Some of these results are doubtful; see the notes after them."], "sort": "scission of one of its C–H bonds on the face's metal atoms", "lengths_at_its_top_Å": {"C–H, parting": 1.55}, "bader_charge_of_the_gas's_atoms_at_its_end_e": -1.19, "barrier_eV": {"r²SCAN+rVV10": 0.97, "rev-vdW-DF2": 1.01, "optB88-vdW": 1.04, "spread": "0.07 eV (7%)"}, "reaction_energy_eV": {"r²SCAN+rVV10": -2.97, "rev-vdW-DF2": -2.24, "optB88-vdW": -2.57, "spread": "0.73 eV (25%)"}, "vibrations": "calculated", "notes_on_the_results": {"doubts": ["By r²SCAN+rVV10 at 250 °C its H could return within a second, so its rate holds only if that H is carried off.", "On its path the molecule comes near its periodic image, so the values include that contact."]}}, "log10_rate_of_the_fastest_reaction_per_site_per_second": {"r²SCAN+rVV10": [2.5, 3.9, 4.0], "rev-vdW-DF2": [2.0, 3.7, 4.0], "optB88-vdW": [1.7, 3.6, 4.0], "spread": [0.8, 0.3, 0.0]}, "other_reactions": [{"equation": "Hf(NMe₂)₄ → Hf(NMe₂)₃* + NMe₂*", "doubts": ["Some of these results are doubtful; see the notes after them."], "r²SCAN+rVV10": {"reaction_energy_eV": -2.35}, "notes_on_the_results": {"doubts": ["At 250 °C its product mostly falls back.", "On its path the molecule comes near its periodic image, so the values include that contact."]}}, {"equation": "Hf(NMe₂)₄ → C₈H₂₃HfN₄* + H*, by C–H scission, with the H going to the face's N", "doubts": ["Some of these results are doubtful; see the notes after them."], "r²SCAN+rVV10": {"reaction_energy_eV": -1.96}, "notes_on_the_results": {"doubts": ["At 250 °C its product mostly falls back.", "On its path the molecule comes near its periodic image, so the values include that contact."]}}]}, "HfO₂": {"cell": "1.19 nm², 105 atoms before the gas, 1×1 k-points and 540 eV", "doubts": ["Some of these results are doubtful; see the notes after them."], "whole_molecule": {"held_by": "1 bond between its Hf and the face's O, 1 bond between its N and the face's Hf and 1 hydrogen bond between its N and the face's H", "shortest_distances_Å": {"its Hf to the face's O": 2.13, "its N to the face's Hf": 2.33, "its N to the face's H": 1.88}, "its_most_stretched_bond": "Hf–N, by 11%", "bader_charge_of_the_bound_molecule_e": 0.07, "binding_energy_eV": {"r²SCAN+rVV10": -2.19, "rev-vdW-DF2": -1.83, "optB88-vdW": -2.14, "HSE06-D3(BJ)": -2.18, "ωB97M-V": -2.24, "spread": "0.41 eV (19%)"}, "vibrations": "calculated", "desorption": {"log10_rate_constant_per_second": {"r²SCAN+rVV10": [-2.5, 2.2, 5.5], "rev-vdW-DF2": [1.7, 5.7, 8.3], "optB88-vdW": [-1.9, 2.7, 5.9], "HSE06-D3(BJ)": [-2.4, 2.3, 5.5], "ωB97M-V": [-3.2, 1.7, 5.0], "spread": [4.9, 4.0, 3.3]}}}, "fastest_reaction_by_r²SCAN+rVV10_at_250_C": {"equation": "O–H* + Hf(NMe₂)₄ → O–Hf(NMe₂)₃* + HNMe₂", "doubts": ["Some of these results are doubtful; see the notes after them."], "sort": "exchange of its NMe₂ with the face's O–H", "lengths_at_its_top_Å": {"O–H, parting": 1.1, "H–N, forming": 1.5, "Hf–O, forming": 2.56}, "barrier_eV": {"r²SCAN+rVV10": 0.13, "rev-vdW-DF2": 0.16, "optB88-vdW": 0.12, "HSE06-D3(BJ)": 0.13, "ωB97M-V": 0.11, "spread": "0.05 eV (38%)"}, "desorption_barrier_of_the_by_product_eV": {"r²SCAN+rVV10": 1.08, "rev-vdW-DF2": 0.94, "optB88-vdW": 1.08, "HSE06-D3(BJ)": 0.92, "ωB97M-V": 1.17, "spread": "0.25 eV (23%)"}, "vibrations": "calculated and estimated", "notes_on_the_results": {"doubts": ["Another proposed path, which might be lower, came to nothing in DFT."]}}, "log10_rate_of_the_fastest_reaction_per_site_per_second": {"r²SCAN+rVV10": [4.1, 4.1, 4.0], "rev-vdW-DF2": [4.1, 4.1, 3.9], "optB88-vdW": [4.1, 4.1, 4.0], "HSE06-D3(BJ)": [4.1, 4.1, 4.0], "ωB97M-V": [4.1, 4.1, 4.0], "spread": [0.0, 0.0, 0.1]}, "other_reactions": [{"equation": "Hf(NMe₂)₄ → HfC₈H₂₄N₄(H)*, with what it took from the face in brackets", "no_result": "DFT followed it, but its top, its product or its rate was unsound, so its values are left out. As calculated it wasn't clearly faster than those that are given, though it might be."}, {"equation": "Hf(NMe₂)₄ → Hf(NMe₂)₃* + NMe₂*", "no_result": "DFT followed it, but its top, its product or its rate was unsound, so its values are left out. As calculated it wasn't clearly faster than those that are given, though it might be."}], "notes_on_the_results": {"doubts": ["The face has rearranged under the bound molecule, in that 1 of its Hf–O bonds parted. The binding includes that, and no barrier to it was searched for."]}}}, "comparison": {"about": "These are calculated steps on ideal slabs, and no forecast of whether or where a film grows, even where the methods agree. A rule that we built on such steps called 22 of 50 published cases of selective deposition rightly (44%), where always saying “no selectivity” gets 25. What follows comes from the same states as the rates above. The precursor's uptake is how often an empty site gains it for at least a second. Where the bound molecule stays that long, every collision is assumed to count, less any that a calculated saddle before that state turns back. Otherwise it's the collisions times the chance of its likeliest reaction that leaves its central atom there. It has a range where a product can fall back or carry that atom off, or where the whole molecule, if it ignored its neighbours, would fill most sites but leaves within a second, as the further step that uses that state up takes a second or no time. Where r²SCAN+rVV10 has a by-product leave within that second, its calculated exit is the further step, and gives no range.", "log10_of_the_precursor's_uptake_on_TiN(100)_over_that_on_HfO₂": {"r²SCAN+rVV10": [0.0, 0.0, 0.0], "rev-vdW-DF2": [0.0, 0.0, 0.1], "optB88-vdW": [0.0, 0.0, 0.0], "spread": [0.0, 0.0, 0.1]}, "at_250_C": "By r²SCAN+rVV10, on TiN(100) the precursor binds by 3.0 eV and stays, and is assumed to be taken up at every collision, which is an upper limit, as any barrier on its way in is left out. On HfO₂ the precursor is taken up by reacting (O–H* + Hf(NMe₂)₄ → O–Hf(NMe₂)₃* + HNMe₂), at about 10^4 s⁻¹. Its calculated uptake is within tenfold on the two by all 3 methods. It's over 1 s⁻¹ on both by all 3 methods."}, "run_times": {"about": "Measured hours of all the calculations that this pair draws on, most of which other records share. A card is a GPU.", "programs": ["dft", "dft", "PET-MAD-S 1.6.0", "simple-dftd3 1.7"], "r²SCAN+rVV10": {"core_hours": 451.76}, "rev-vdW-DF2": {"core_hours": 25.51}, "optB88-vdW": {"core_hours": 23.78}, "HSE06-D3(BJ)": {"core_hours": 3.02, "card_hours": 0.06}, "ωB97M-V": {"core_hours": 8.68, "card_hours": 0.14}, "searches, and other runs": {"core_hours": 138.81, "card_hours": 0.11}}}